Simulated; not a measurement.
{"formula": "ZnSiAs2", "space_group": "I-42d", "property": "an insulator's onset of absorption, refractive index and limiting solar efficiency", "method": {"name": "an absorption spectrum, starting from the crystal as relaxed in r²SCAN", "program": "dft", "settings": {"gap": "own", "wavelength": 589, "thickness": 500}, "run_in": "r²SCAN", "by_quantity": ["optical gap: r²SCAN with independent particles and r²SCAN's gap, where absorption reaches 1 per μm", "birefringence: r²SCAN with independent particles and r²SCAN's gap, at long wavelengths; in size", "electronic permittivity: r²SCAN with independent particles and r²SCAN's gap; a mean over directions", "refractive index: r²SCAN with independent particles and r²SCAN's gap, at long wavelengths; a mean over directions"], "in_general": "Direct transitions are summed as independent particles, usually on r²SCAN's bands, and all are moved by one shift, to the chosen method's least direct gap. Excitons, local fields, phonons and spin–orbit coupling are left out. Abbe numbers are typically a quarter too high, and absorption near the edge is often only half the measured. The DFT code gives the shifted dielectric function and the gap's transitions, from few k-points, since it interpolates by k·p theory. Our own scripts work out the absorption, indices, Kane energy and a film's limiting efficiency under NREL's ASTM G173 spectrum."}, "structure": {"cell": {"a": 5.606, "c": 10.926}, "sites": [["Zn", "4a", 0, 0, 0], ["Si", "4b", 0, 0, 0.5], ["As", "8d", 0.2628, 0.25, 0.125]], "relaxed_in": "r²SCAN", "starting_structure": "a calculated one from the Materials Project"}, "values": {"photon_energy_at_which_absorption_reaches_1_per_μm_in_eV": "1.83 (0.40 eV above the gap)", "height_of_the_onset_of_absorption_above_the_band_gap_in_eV": 0.4, "Kane_energy_of_the_transition_across_the_least_direct_gap_in_eV": 0.0, "spread_of_the_onset_of_absorption_between_polarisations_in_eV": 0.12, "absorption_coefficient_at_589_nm_in_per_μm": 2.64, "limiting_solar_efficiency_of_a_film_500_nm_thick_in_%": 19.8, "refractive_index_at_589_nm": 4.1, "refractive_index_at_589_nm_if_that_lies_below_the_direct_gap": null, "long-wave_refractive_index_by_independent_particles": 3.34, "electronic_permittivity_by_independent_particles": 11.17, "birefringence_at_589_nm": 0.101, "birefringence_at_589_nm_if_that_lies_below_the_direct_gap": null, "long-wave_birefringence_by_independent_particles": 0.025, "Abbe_number": null}, "notes_on_the_results": {"notes": ["Optical spectrum by independent particles, in the DFT code with r²SCAN, without excitons, local fields, phonons or spin–orbit coupling. The least direct gap is the same as in r²SCAN, 1.43 eV. That is also its band gap.", "The transition across r²SCAN's least direct gap, at Γ, is forbidden or nearly so: its Kane energy 2|p|²/m is under 0.01 eV. The first one at that point whose mean Kane energy is 1 eV or more lies 0.23 eV higher.", "Averaged over polarisations, absorption reaches 1 per μm (10⁴ cm⁻¹) at 1.83 eV, which is 0.40 eV above the band gap of 1.43 eV, and 10 per μm at 2.41 eV. At 589 nm (2.10 eV) it is 2.6 per μm. Direct absorption that is under 1 per μm, but can still matter in a thick piece, begins at the least direct gap of 1.43 eV.", "Some polarisation reaches 1 per μm at 1.73 eV, and at 1.86 eV all of them do, a spread of 0.12 eV. By axis, it is first reached at 1.86 eV across c and 1.73 eV along c.", "Up to 8 eV, the mean ε₂ has a peak of 19 at 4.1 eV.", "With the ions held, the mean permittivity is 11.17 in the static limit, for a long-wave index of 3.34 and a birefringence of 0.025. At 589 nm the mean refractive index is 4.10 (4.07 across c and 4.17 along c), with a birefringence of 0.101. That photon's energy lies above the direct gap, so the index there is the real part of a complex one, and can change fast with the wavelength. The mean index rises by 0.9740 from 656 to 486 nm, for an Abbe number of 3.2, which doesn't count, since the crystal absorbs at or near those wavelengths.", "Sunlight (AM1.5G) offers 31.8 mA/cm² above the band gap of 1.43 eV, of which a film 500 nm thick on a mirror, with no reflection at its front, absorbs 19.3. With only the radiative loss of a perfect absorber with that gap, the film's efficiency would be 19.8%."]}, "run_times": {"this_calculation": ["r²SCAN single point with independent-particle optics, 2 runs (8 atoms, 5×5×5 k-mesh): 12 s (1 k-point for the optics, 13 empty bands) and 83 s (33 empty bands) on 4 vCPUs (AMD EPYC)."]}}